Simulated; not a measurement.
{"formula": "La3Al5O12", "space_group": "Ia-3d", "property": "Bader charges", "method": {"name": "r²SCAN, with Bader's analysis of the density", "program": "our DFT code", "known_error": "In our tests on over 100 crystals, our DFT code's and VASP's mean charges of an element differed by 0.01 e in the median, and by about 0.3 e at most, in perchlorates, where our DFT code's match a calculation with all the electrons."}, "notes": ["A Bader charge is not an oxidation state: in a salt it's usually smaller, and in an alloy it also counts how the atoms share the space.", "Our own script averages the atoms' charges, and gives any maximum of the density on a bond between two like atoms of a non-metal or metalloid to those atoms.", "The remaining notes are on the crystal's structure and ground state.", "The gap in r²SCAN is typically 20 to 30% too narrow, by our tests."], "values": {"mean_charges_e": {"La": 2.15, "Al": 2.57, "O": -1.61}, "mean_basin_volumes_Å3": {"La": 17.1, "Al": 3.5, "O": 14.1}}, "structure": {"cell": {"a": 12.4}, "sites": [["La", "24c", 0.125, 0, 0.25], ["Al", "16a", 0, 0, 0], ["Al", "24d", 0.375, 0, 0.25], ["O", "96h", 0.0343, 0.0447, 0.6471]], "relaxed_in": "r²SCAN", "starting_structure": "a calculated one from the Materials Project"}, "ground_state": {"method": "r²SCAN", "program": "our DFT code", "energy_above_hull_meV_per_atom": 70, "magnetic_order": "none"}, "run_times": {"this_property": ["Our DFT code, r²SCAN single point with Bader charges (80 atoms, 4×4×4 k-mesh): 32 s on 16 vCPUs (AMD EPYC)."]}}